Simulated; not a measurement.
{"formula": "Ni15ZnSn4", "space_group": "P4/mmm", "property": "relaxed structure and formation energy", "method": {"name": "r²SCAN", "program": "dft", "known_error": "On magnetic metals in our tests, it missed measured formation enthalpies by 0.08 eV per atom and volumes by 2% on average. Its competing phases and elements may have used any of our builds. Put on one zero, their energies agreed within 0.13 meV per atom in nine of ten, but about one magnetic run in fifty ended in another state."}, "notes": ["A learned potential took the relaxation's first steps, and DFT finished it. No distortion of lower symmetry was looked for, except any that an order of spins or orbitals brings, so the crystal may be unstable against one.", "The values with spin–orbit coupling rest on a further run, with no atom moved and the spins started along c. All the others leave it out.", "The hull is built from a list of measured and predicted phases of these elements, in the same method. Most of those were relaxed by a learned potential and then loosely by DFT, which in a few left the potential's cell as it was.", "In our tests the cohesive energies of 22 transition metals missed by 0.4 eV per atom on average, and a compound carries its elements' errors in proportion.", "The states at the Fermi level are averaged over about 0.1 eV.", "A label such as Ni1 counts that element's sites, in the structure's order.", "The formation energy is relative to ferromagnetic fcc Ni, hcp Zn and grey Sn.", "Our list of phases has no other structure of this formula, so none was compared.", "r²SCAN puts grey tin, the reference for Sn, about 0.1 eV per atom too far below white tin, the metal (against the real difference in Mehl et al., arXiv:2010.07168). So a metal's formation energy can be about 0.1 eV too high for each Sn atom, as our fit to measured intermetallics also finds, with a wide scatter. That changes its energy above the hull only where elemental Sn is a competing phase.", "r²SCAN can give a metal moments that are too large, or that the real one lacks, and can choose the wrong order."], "caution": "Some of these results are doubtful; see the notes after them.", "values": {"formation_energy_eV_per_atom": -0.119, "energy_above_hull_meV_per_atom": 14, "cohesive_energy_eV_per_atom": 4.33, "band_gap_eV": 0.0, "states_at_fermi_level_per_eV_per_atom": 0.62, "unenhanced_sommerfeld_coefficient_mJ_per_K2_per_mol_of_atoms": 1.45, "density_g_per_cm3": 9.63, "volume_Å3_per_atom": 12.25, "magnetic_order": "ferromagnetic", "kind_of_order_is_decided_in_this_method": false, "net_moment_μB_per_formula_unit": 2.4, "formation_energy_with_spin_orbit_eV_per_atom": -0.119, "band_gap_with_spin_orbit_eV": 0.0, "states_at_fermi_level_with_spin_orbit_per_eV_per_atom": 0.61, "dimensions_of_bonding": 3, "is_polar": false, "nearest_neighbours_Å": {"Ni–Ni": 2.48, "Ni–Zn": 2.48, "Ni–Sn": 2.6}, "neighbours": {"Ni1": "8 Ni at 2.48 Å and 4 Zn at 2.60 Å [cuboctahedron]", "Ni2, Ni3, Ni4 and Ni6": "8 Ni at 2.59 to 2.63 Å and 4 Sn at 2.60 to 2.62 Å [cuboctahedron]", "Ni5": "8 Ni (2 at 2.48, 4 at 2.60 and 2 at 2.63 Å), 2 Zn at 2.48 Å and 2 Sn at 2.60 Å [cuboctahedron]", "Zn": "12 Ni (8 at 2.48 and 4 at 2.60 Å) [cuboctahedron]", "Sn1 and Sn2": "12 Ni at 2.60 to 2.62 Å [cuboctahedron]"}, "shortest_distances_of_other_pairs_Å": {"Zn–Sn": 3.5, "Zn–Zn": 3.67, "Sn–Sn": 3.67}, "lowest_mixture_of_other_formulas": [{"formula": "Ni3Sn2", "space_group": "Pnma", "share_of_atoms": 0.5, "formation_energy_eV_per_atom": -0.215, "structure_is_from": "the Materials Project"}, {"formula": "Ni", "share_of_atoms": 0.4}, {"formula": "NiZn", "space_group": "P4/mmm", "share_of_atoms": 0.1, "formation_energy_eV_per_atom": -0.254, "structure_is_from": "the Materials Project"}], "energy_above_that_mixture_meV_per_atom": 14}, "structure": {"cell": {"a": 3.674, "c": 18.152}, "sites": [["Ni", "1a", 0, 0, 0], ["Ni", "2e", 0, 0.5, 0.5], ["Ni", "2g", 0, 0, 0.1953], ["Ni", "2g", 0, 0, 0.3982], ["Ni", "4i", 0, 0.5, 0.0914], ["Ni", "4i", 0, 0.5, 0.2958], ["Zn", "1c", 0.5, 0.5, 0], ["Sn", "2h", 0.5, 0.5, 0.1928], ["Sn", "2h", 0.5, 0.5, 0.3978]], "relaxed_in": "r²SCAN", "before_relaxation": {"source": "a calculated one from the Alexandria database", "space_group": "P4/mmm", "cell": {"a": 3.722, "c": 18.33}, "sites": [["Ni", "1a", 0, 0, 0], ["Ni", "2e", 0, 0.5, 0.5], ["Ni", "2g", 0, 0, 0.1954], ["Ni", "2g", 0, 0, 0.3983], ["Ni", "4i", 0, 0.5, 0.0919], ["Ni", "4i", 0, 0.5, 0.296], ["Zn", "1c", 0.5, 0.5, 0], ["Sn", "2h", 0.5, 0.5, 0.193], ["Sn", "2h", 0.5, 0.5, 0.3978]]}}, "notes_on_the_results": {"notes": ["The relaxed crystal is itself among the listed phases, one from Alexandria.", "The magnetic order is undecided, since the lowest states are too close to rank with confidence."]}, "run_times": {"relaxation_and_ground_state": ["The learned potential PET-OMat, first guess at the structure, which DFT may not use (20 atoms): 8 s on 4 vCPUs (Intel Xeon).", "r²SCAN single point, 4 runs (spin-polarised): from 2.5 min (20 atoms, 36 k-points) to 13 min (40 atoms, 98 k-points, light settings) on 4 vCPUs, summing to 25 min.", "r²SCAN single point, 6 runs (spin-polarised, light settings): from 77 s to 13 min (both of those: 20 atoms, 128 k-points) on 16 vCPUs, summing to 27 min.", "r²SCAN single point, 3 runs (40 atoms, spin-polarised, light settings): from 2.9 min (81 k-points) to 3.5 min (98 k-points) on one H100 GPU, summing to 9.5 min.", "r²SCAN single point (40 atoms, 64 k-points, spin-polarised, light settings): 18 min on 32 vCPUs (Intel Xeon).", "r²SCAN relaxation (20 atoms, 144 k-points, spin-polarised, 5 steps): 4 s on one H100 GPU.", "r²SCAN single point, 6 runs (light settings): from 31 s (20 atoms, 128 k-points) to 78 s (40 atoms, 98 k-points, spin-polarised) on 4 vCPUs, summing to 4.9 min.", "r²SCAN single point, 2 runs (spin-polarised): 4 s (20 atoms, 900 k-points) and 7 s (40 atoms, 450 k-points) on one H100 GPU.", "r²SCAN single point with band energies (20 atoms, 900 k-points, bands at 124 k-points, spin-polarised): 3.2 min on 4 vCPUs (AMD EPYC 9R45).", "r²SCAN single point with density of states (20 atoms, 98 k-points, 784-point k-mesh for the density of states, spin-polarised): 94 s on 4 vCPUs (Intel Xeon Platinum 8488C).", "r²SCAN+SOC single point with density of states (20 atoms, 98 k-points, 784-point k-mesh for the density of states): 42 s on one H100 GPU.", "Together these used 19 vCPU-hours and 10 min of an H100."]}}